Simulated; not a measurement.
{"formula": "LiSrVF6", "space_group": "P-31c", "property": "refractive index and optical absorption", "method": {"name": "r²SCAN+U by independent particles, moved to HSE06's gap, without excitons, local fields, phonons or spin–orbit coupling", "program": "dft", "known_error": "We have no test on magnets, and in our tests on 54 other crystals with direct gaps over 1.2 eV, it missed the refractive index measured below the gap by 3% on average."}, "notes": ["In a magnet one shift for all transitions is crude, and those within an ion's own shell, which colour many such crystals, are missing.", "The onsets share the error of HSE06's gap. In our tests on 44 magnetic insulators of 3d metals, HSE06 missed the measured gap, mostly an edge of absorption, by 0.7 eV on average, and was usually too wide.", "The remaining notes are on the crystal's structure and ground state.", "In our tests on five chlorides and bromides, the gap in r²SCAN with a U was up to 1.5 eV too narrow. We have tested no fluoride, whose gap may be several eV too narrow.", "r²SCAN+U can choose the wrong magnetic order, or give one to a crystal that really has none."], "caution": "Some of these results are doubtful; see the notes after them.", "structure": {"cell": {"a": 5.197, "c": 10.466}, "sites": [["Li", "2c", "1/3", "2/3", 0.25], ["Sr", "2b", 0, 0, 0], ["V", "2d", "2/3", "1/3", 0.25], ["F", "12i", 0.0128, 0.3702, 0.6455]], "relaxed_in": "r²SCAN+U (U = 1 eV on V)", "starting_structure": "a calculated one from the Materials Project"}, "values": {"refractive_index_at_long_wavelengths": 1.45, "electronic_permittivity": 2.12, "refractive_index_at_589_nm": 1.46, "birefringence_at_long_wavelengths": 0.004, "birefringence_at_589_nm": 0.005, "abbe_number": 81, "onset_of_direct_absorption_at_1_per_μm_eV": 7.38, "onset_above_band_gap_eV": 3.66, "onset_of_direct_absorption_at_10_per_μm_eV": 7.68, "direct_absorption_at_589_nm_per_μm": 0, "efficiency_of_an_ideal_solar_cell_0.5_μm_thick_by_direct_absorption_percent": 0.1}, "ground_state": {"method": "r²SCAN+U", "program": "dft", "energy_above_hull_meV_per_atom": 10, "magnetic_order": "ferromagnetic", "kind_of_order_is_decided_in_this_method": false}, "notes_on_the_results": {"notes": ["Every transition is moved up by 1.84 eV, which makes the least direct gap 3.73 eV, as in HSE06. That is also its band gap, to within 0.02 eV.", "The transition across r²SCAN+U's least direct gap, at Γ, is forbidden or nearly so: its Kane energy 2|p|²/m is under 0.01 eV. No transition at that point up to 3.0 eV higher has a mean Kane energy of 1 eV.", "Direct absorption that is under 1 per μm, but can still matter in a thick piece, begins at the least direct gap of 3.73 eV.", "Some polarisation reaches 1 per μm at 6.03 eV, but from 6.08 to 7.36 eV none does, and only at 7.39 eV do they all. By axis, it is first reached at 7.39 eV across c and 6.03 eV along c. In between, the strongest absorption falls back to 0.00 per μm, at 6.40 eV.", "Up to 11 eV, the mean ε₂, smoothed by 0.1 eV, has peaks of 0.66 at 8.0 eV, 0.63 at 9.1 eV and 2.2 at 10.4 eV.", "A weaker band lies below the main absorption, and the onset at 1 per μm may be either's.", "The remaining notes are on the crystal's structure and ground state.", "The magnetic order is undecided, since the lowest states are too close to rank with confidence."]}, "run_times": {"this_property": ["HSE06 single point (18 atoms, 32 k-points, spin-polarised): 12 s on 16 vCPUs (AMD EPYC).", "r²SCAN+U single point with independent-particle optics (18 atoms, 196 k-points, 144 bands, k·p interpolation between the k-points, spin-polarised): 72 s on 16 vCPUs (Intel Xeon).", "r²SCAN+U single point with independent-particle optics (18 atoms, 196 k-points, 1 k-point for the optics, 46 empty bands, spin-polarised): 38 s on 16 vCPUs (Intel Xeon).", "Together these used 33 vCPU-minutes."]}}